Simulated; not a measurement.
{"film": "amorphous In–Ga oxide (In:Ga = 2:1)", "defect": "one added H", "method": "Plane-wave PAW DFT in VASP 6.6.1, with the potentials In_d, Ga_d_GW, Zn, O and H, at 450 eV, in a periodic amorphous cell of about 72 metal atoms, made self-consistent at the one k-point (¼, ¼, ¼). Each run begins with a rough one in PBEsol, which in a charged cell gives a BRMIX warning, as it starts from neutral atoms. Every run is a single point at a structure that r²SCAN relaxed in our DFT code, in a cell that a learned potential had quenched. A defect's structure is a minimum from a search about one site. It needn't be the lowest there, nor its charge the stable one. The cell has one defect for about 100 O, and a uniform background cancels any charge. Its O are matched to the perfect film's by the least movement, which also names any vacant site, and a distance from the defect is from the nearest of that site and its H. r²SCAN and LAK are meta-GGAs, and HSE06 is a screened hybrid. A shift is a core electron's binding energy, as XPS sees it, less its element's mean in the perfect cell. An initial-state shift has no hole, and is that of the depth of r²SCAN's 1s level, for the metals too. A shift with the hole comes from the cost in total energy of taking an electron from one atom's O 1s, In 3d, Ga 2p or Zn 2p shell and out of the cell, while the valence electrons relax, without spin, and the atoms and the other core electrons are held. That cost less the 1s level's depth is set against its mean over eight O, or two atoms of that metal, drawn at random from the perfect cell, and the difference is added to the initial-state shift. A defect's cell is aligned with the perfect one on the levels of the half of the atoms that lie furthest from the defect. The atoms described are any hydroxyl's O, the nearest metal to any H on metal and, where electrons are trapped, the nearby metal or pair of metals whose spheres gain most s electrons in r²SCAN. Beside an H, those must also match the metals that hold the electrons in our DFT code. If that leaves no O or no metal, the most changed one is added, which is that within 4 Å whose 1s level the defect moves most, up or down. In, Ga and Zn count as bonded to O within 2.65, 2.35 and 2.5 Å, and to H within 2.45, 2.2 and 2.25, and H to O within 1.3.", "film's_making": "The film is modelled by 8 cubic, periodic and stoichiometric cells of 180 atoms, with no surface and no hydrogen of their own. A learned potential cooled each from a melt, at 10 K/ps from 1,900 to 700 K, at no pressure. r²SCAN relaxed the cells to zero pressure, though a cube keeps a shear stress of about 1 GPa, and aged them: it put a vacancy (neutral, and +2) or a proton at each O, or a hydride beside each metal atom, relaxed, undid that and relaxed again, and kept any form that was over 0.04 eV lower with no O–O or metal–metal bond. A wider search can still find lower ones. A sputtered or ALD film isn't made so, and its structure may differ.", "known_errors": "An initial-state shift can have the wrong sign beside a defect: in our first 450 or so defects, r²SCAN's hole added 0.4 to 1.0 eV at a hydroxyl, and took 0.3 to 1.0 eV from a metal with trapped electrons, 0.2 ± 0.1 from a hydride's metal and 0.1 ± 0.2 from an O beside a vacancy. Beside a charged defect that was alone, with no free carriers, the shifts would be roughly 0.2 eV higher for each positive charge and lower for each negative one, which can be 100% of them, and that isn't added. The few drawn atoms leave the zero of the shifts with a hole unsure by about 0.04 eV, or 8% of a shift of 0.5 eV. In five defects' cells, a cutoff of 600 eV or four k-points moved r²SCAN's shifts by at most 0.01 eV, or 2% of their mean size. Between gases, such shifts were within about 5% of those of PySCF with all electrons, though each metal had only two or three gases. No larger cell was tried, and no second code has repeated a film.", "lab_check": "Against hydroxyls' measured O 1s shifts in eight crystalline hydroxides and oxyhydroxides, r²SCAN's were 14% (0.16 eV) off on average, mostly too small, which passes our bar of 25%. LAK's and HSE06's were 12% off. In amorphous InGaZnO₄, ZnGa₂O₄ and ZnAl₂O₄, seven separations of O 1s from a metal's line, less the same in that metal's own oxide, were 92% (0.23 eV) off in r²SCAN, which misses that bar, though the sources themselves scatter by 0.1 to 0.3 eV. The shifts of metal–metal bonds in GaSe and InSe had the right sign and were 33% too small, but are too few for a test. No shift at a vacancy or a hydride was checked.", "series": "XPS shifts: added H atoms in amorphous In–Ga oxide (In:Ga = 2:1)", "cell": {"name": "cell 8, site 142", "atoms_with_no_defect": "In48 Ga24 O108", "side_Å": 13.11, "film's_density_g/cm³": 6.44}, "charge": "−1", "hydrogen_is": "H on metal", "atoms_within_4_Å_of_the_defect_or_described_below,_by_their_numbers_in_this_cell,_xyz_in_Å": "H 180: 0.00 0.00 0.00; In 20: 0.91 -1.59 0.01; In 1: 0.04 1.50 -1.29; O 93: 1.82 1.59 -0.13; O 74: -1.22 -2.23 0.19; O 136: -2.04 1.04 -1.55; O 117: -0.12 -0.56 -2.78; In 22: -1.54 -1.44 2.11; O 82: 0.51 -1.72 2.45; O 142: 2.87 -0.93 0.66; O 116: -2.98 -0.31 1.14; O 125: -0.36 2.48 2.06; O 115: 2.00 -2.05 -1.74; In 23: 1.80 2.22 1.87; Ga 52: -1.87 -0.14 -2.99; O 134: -0.42 3.47 -0.66; In 40: -3.17 -1.69 -0.44; In 39: 3.51 0.60 -0.73; O 138: 0.84 -3.71 0.59; O 80: -1.32 0.03 3.68; Ga 61: 0.94 -2.01 -3.27; O 76: 0.20 2.27 -3.27", "about_this_form": ["This form came from a search for H on metal, which usually isn't the lowest at this charge: in r²SCAN a hydroxyl beside a metal–metal bond is often lower.", "The film doesn't go back once this defect is undone, so its changes include a lasting rearrangement."], "atoms": [{"line": "O 1s of atom 93", "is": "the most changed O within 4 Å", "neighbours_(and_how_many_O_each_metal_has)": "In at 2.04 Å (5 O), In at 2.09 Å (6 O), In at 2.13 Å (5 O)", "from_the_defect_Å": 2.42, "in_the_perfect_film": "In at 2.06 Å (5 O), In at 2.15 Å (6 O), In at 2.28 Å (6 O), In at 2.42 Å (6 O)", "moved_from_there_Å": 1.17, "initial-state_shift_in_r²SCAN_eV": -0.3, "of_which_the_change_from_the_perfect_film_eV": -0.52, "shift_with_the_hole_eV": {"r²SCAN": -0.47, "LAK": -0.5, "HSE06": -0.47}}, {"line": "In 3d of atom 20", "is": "the nearest metal to an H on metal", "neighbours": "O at 2.12, 2.17, 2.20, 2.23 and 2.48 Å; H at 1.83 Å; nearest metal In at 3.23 Å", "from_the_defect_Å": 1.83, "in_the_perfect_film": "O at 2.12, 2.14, 2.15, 2.20, 2.29 and 2.40 Å; nearest metal Ga at 3.21 Å", "moved_from_there_Å": 0.23, "initial-state_shift_in_r²SCAN_eV": 0.29, "of_which_the_change_from_the_perfect_film_eV": 0.18, "shift_with_the_hole_eV": {"r²SCAN": 0.15, "LAK": 0.14, "HSE06": 0.1}}], "other_atoms_within_4_Å": {"columns": "the atom (and its neighbours), its distance from the defect in Å, its initial-state shift in r²SCAN, and the change in that from the perfect film, in eV", "rows": ["In 1 (5 O and 1 H, was 5 O) 1.98 0.11 0.24", "O 74 (In4) 2.55 -0.25 -0.31", "O 136 (In2Ga) 2.77 -0.12 -0.04", "O 117 (InGa2) 2.84 -0.41 -0.26", "In 22 (5 O) 2.98 -0.20 -0.10", "O 82 (In3Ga) 3.04 0.17 -0.13", "O 142 (In2Ga) 3.09 -0.10 0.31", "O 116 (In3) 3.20 -0.29 0.00", "O 125 (InGa2) 3.25 0.34 -0.03", "O 115 (In2Ga) 3.35 -0.31 0.03", "In 23 (6 O) 3.41 0.09 -0.12", "Ga 52 (4 O) 3.53 -0.54 -0.16", "O 134 (In2Ga) 3.56 -0.31 -0.11", "In 40 (6 O) 3.62 -0.06 -0.17", "In 39 (5 O, was 6 O) 3.63 -0.07 -0.13", "O 138 (In2Ga2) 3.85 0.39 0.00", "O 80 (In3Ga) 3.90 0.45 0.04", "Ga 61 (5 O) 3.95 -0.25 -0.11", "O 76 (In2Ga) 3.98 -0.19 -0.02"]}, "initial-state_shifts_in_r²SCAN_of_the_cell's_108_O": {"mean_change_from_the_perfect_film_of_the_13_within_4_Å_eV": -0.08, "greatest_eV": {"here": 0.89, "at_the_same_sites_in_the_perfect_film": 0.8}, "number_over_+0.8_eV": {"here": 2, "at_the_same_sites_in_the_perfect_film": 1}}, "rough_addition_to_the_shifts_beside_the_defect_if_it_were_alone,_with_no_background_or_free_carriers,_as_a_point_charge_in_the_film's_calculated_static_permittivity_eV": -0.17, "mean_seconds_for_one_hole_on_16_vCPUs,_with_the_last_two_starting_from_r²SCAN's_orbitals": {"the start in PBEsol": 264, "r²SCAN": 408, "LAK": 610, "HSE06": 2523}, "run_times": ["r²SCAN ground state, with core levels and field gradients, in VASP, 2 runs (180 to 181 atoms): 663 to 670 s each on 16 vCPUs (AMD EPYC, Intel Xeon).", "single points with a core hole in r²SCAN, then LAK, then HSE06, in VASP, 2 runs (181 atoms): 3,779 to 3,834 s each on 16 vCPUs (AMD EPYC).", "LAK ground state, with core levels and field gradients, in VASP (181 atoms): 1,144 s on 16 vCPUs (AMD EPYC).", "HSE06 ground state, with core levels and field gradients, in VASP (181 atoms): 3,452 s on 16 vCPUs (Intel Xeon)."]}